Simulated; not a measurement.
{"formula": "Mg2CuIn", "space_group": "P6_3/mmc", "property": "electric field gradients and quadrupole couplings", "method": {"name": "r²SCAN", "program": "dft", "known_error": "In our tests on 74 crystals, 83 quadrupole couplings of various elements lay typically 10% from the measured ones, and within 25% four times in five, though small ones can be far off."}, "notes": ["The gradients are for atoms at rest. Vzz is the tensor's principal value of largest size. A coupling is the size of eQVzz/h, for the isotope's tabulated quadrupole moment Q (Stone, IAEA, INDC(NDS)-0833, 2021).", "Spin–orbit coupling is left out, which can move the gradients at and beside In. In our tests it moved some heavy elements' by next to nothing, and Bi's in Bi₂Se₃ by over half."], "caution": "Some of these results are doubtful; see the notes after them.", "values": {"sites": {"Mg": {"Vzz_1e21_V_per_m2": -0.43, "asymmetry": 0.0, "isotope": "25Mg", "quadrupole_coupling_size_MHz": 2.05, "highest_NQR_line_MHz": 0.614}, "Cu": {"Vzz_1e21_V_per_m2": 0.77, "asymmetry": 0.0, "Vzz_axis": "along c (towards a neighbouring Mg)", "isotope": "63Cu", "quadrupole_coupling_size_MHz": 4.08, "highest_NQR_line_MHz": 2.04}, "In": {"Vzz_1e21_V_per_m2": 19.9, "asymmetry": 0.0, "isotope": "115In", "quadrupole_coupling_size_MHz": 371, "highest_NQR_line_MHz": 61.8}}}, "structure": {"cell": {"a": 4.565, "c": 8.483}, "sites": [["Mg", "4f", "1/3", "2/3", 0.5774], ["Cu", "2c", "1/3", "2/3", 0.25], ["In", "2b", 0, 0, 0.25]], "relaxed_in": "r²SCAN", "starting_structure": "a calculated one from the Alexandria database"}, "ground_state": {"method": "r²SCAN", "program": "dft", "energy_above_hull_meV_per_atom": 42, "magnetic_order": "none"}, "notes_on_the_results": {"notes": ["By Löwdin's projections, Cu's d orbitals hold 9.79 electrons, and dxy + dx²−y² − (dxz + dyz)/2 − dz² is −0.01, with z along the axis of Vzz. These counts move charge from anions to cations, so they compare only between sites with like neighbours, and to about 0.03 electron. A positive imbalance makes Vzz more positive, but uneven p orbitals, which aren't counted, often outweigh it.", "At Mg and In, a coarser mesh of k-points may change the gradient by up to a quarter, or by 0.04 × 10²¹ V/m² where it is small."]}, "run_times": {"this_property": ["r²SCAN single point with electric field gradients (8 atoms, 3,240 k-points): 10 s on 16 vCPUs (AMD EPYC).", "r²SCAN single point with electric field gradients (8 atoms, 1,568 k-points): 24 s on 4 vCPUs (AMD EPYC).", "r²SCAN single point (8 atoms, 726 k-points): 15 s on 4 vCPUs (Intel Xeon).", "Together these used 5.3 vCPU-minutes."]}}